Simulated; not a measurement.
{"formula": "PdAuSe2", "space_group": "R-3m", "property": "Bader charges", "method": {"name": "r²SCAN, with Bader's analysis of the density", "program": "our DFT code", "known_error": "In our tests on over 100 crystals, our DFT code's and VASP's mean charges of an element differed by 0.01 e in the median, and by about 0.3 e at most, in perchlorates, where our DFT code's match a calculation with all the electrons."}, "notes": ["A Bader charge is not an oxidation state: in a salt it's usually smaller, and in an alloy it also counts how the atoms share the space.", "Our own script averages the atoms' charges, and gives any maximum of the density on a bond between two like atoms of a non-metal or metalloid to those atoms.", "Electrons between the atoms, as in an electride, count as an atom's unless the density has a maximum there.", "The values leave out spin–orbit coupling."], "values": {"mean_charges_e": {"Pd": 0.31, "Au": 0.01, "Se": -0.16}, "mean_basin_volumes_Å3": {"Pd": 16.2, "Au": 30.5, "Se": 23.0}}, "structure": {"cell": {"a": 3.801, "c": 22.231}, "sites": [["Pd", "3a", 0, 0, 0], ["Au", "3b", 0, 0, 0.5], ["Se", "6c", 0, 0, 0.3916]], "relaxed_in": "r²SCAN", "starting_structure": "a calculated one from the Alexandria database"}, "ground_state": {"method": "r²SCAN", "program": "our DFT code", "energy_above_hull_meV_per_atom": 86, "magnetic_order": "none"}, "run_times": {"this_property": ["Our DFT code, r²SCAN single point with Bader charges (4 atoms, 2,700 k-points): 27 s on 4 vCPUs (AMD EPYC)."]}}